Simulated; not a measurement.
{"material": "amorphous Si₅₂Al₃₀Y₁₈ oxide", "nominal_atomic_percent": {"Al": 10.87, "O": 63.77, "Si": 18.84, "Y": 6.52}, "how_its_cells_were_made": "The learned potential PET-MAD-S 1.6 cooled 6 melts of about 101 atoms (starting temperature 3800 to 4300 K) at 84 to 95 K/ps, with its pressure corrected to DFT's, to 45% of their starting temperature, and then to 300 K in a few ps. VASP, in r²SCAN+rVV10 without spin, then relaxed each glass's atoms and volume at 0 K. Springs kept the hot anions from pairing. So fast a quench leaves more disorder than a real glass has, and the composition may really crystallise or unmix.", "cell": "Number 2 of 6. One cell's values scatter about the glass's.", "atoms_in_the_cell": {"Al": 11, "O": 65, "Si": 19, "Y": 7}, "structure": {"method": "A learned potential's quench, last relaxed in r²SCAN+rVV10 by our DFT code.", "cubic_cell_side_angstrom": 10.886, "positions_angstrom": {"Al": [[3.23, 4.56, 4.79], [0.08, 7.31, 7.16], [3.12, 0.0, 0.99], [1.93, 4.74, 0.54], [1.51, 7.86, 1.47], [7.57, 1.28, 3.32], [4.55, 8.63, 2.29], [0.2, 0.07, 1.96], [10.59, 7.16, 4.14], [0.77, 0.88, 4.66], [5.96, 6.83, 9.33]], "O": [[9.9, 4.12, 1.31], [9.9, 4.5, 6.03], [1.28, 1.48, 3.11], [3.89, 1.4, 5.86], [4.64, 9.94, 1.06], [10.5, 1.56, 0.99], [4.07, 4.51, 6.35], [5.98, 1.07, 10.71], [7.34, 2.76, 9.25], [6.24, 0.72, 2.3], [2.91, 9.07, 9.16], [2.78, 2.99, 9.36], [1.86, 10.67, 5.49], [2.97, 0.74, 10.35], [6.35, 0.02, 5.74], [9.22, 8.78, 9.56], [9.22, 8.29, 4.02], [1.09, 8.03, 10.68], [7.65, 6.82, 8.85], [4.92, 1.58, 8.41], [3.38, 3.21, 3.7], [3.14, 7.71, 2.08], [9.24, 6.72, 1.16], [0.84, 7.98, 3.11], [9.04, 10.33, 5.84], [0.75, 8.62, 7.99], [8.98, 2.34, 3.09], [7.89, 1.12, 7.43], [0.85, 4.38, 10.06], [5.92, 6.39, 0.11], [3.5, 5.34, 0.33], [0.41, 10.42, 9.79], [1.05, 3.6, 7.51], [7.92, 2.5, 0.83], [7.5, 9.36, 7.69], [0.92, 5.93, 1.44], [9.23, 7.48, 7.08], [0.17, 2.2, 5.53], [4.16, 9.49, 3.78], [2.62, 5.61, 8.38], [10.6, 10.62, 3.74], [5.91, 7.6, 2.75], [1.52, 4.56, 5.1], [3.71, 7.28, 6.95], [6.69, 2.29, 4.46], [1.96, 3.2, 1.33], [8.09, 10.46, 3.38], [3.59, 1.22, 2.17], [8.88, 0.5, 9.81], [5.28, 8.32, 8.78], [0.72, 7.28, 5.55], [2.36, 0.89, 7.95], [6.77, 5.7, 4.32], [1.67, 10.09, 1.52], [9.98, 5.65, 3.44], [9.83, 9.9, 1.06], [0.03, 5.86, 8.16], [9.79, 2.71, 8.69], [5.34, 5.03, 2.25], [7.12, 9.62, 0.62], [3.84, 9.8, 6.86], [7.39, 3.99, 6.66], [4.02, 6.13, 4.2], [5.6, 3.71, 0.09], [5.26, 5.56, 8.39]], "Si": [[1.31, 9.0, 9.42], [6.09, 10.77, 0.9], [9.75, 10.09, 10.33], [8.4, 8.16, 8.28], [5.52, 6.12, 3.44], [7.61, 10.58, 6.64], [2.55, 2.4, 2.58], [3.97, 5.68, 7.48], [9.25, 9.88, 4.31], [3.95, 8.61, 7.98], [8.54, 1.71, 8.8], [9.39, 2.63, 1.53], [5.05, 5.15, 0.66], [6.63, 2.55, 10.71], [3.48, 1.6, 9.04], [1.24, 4.84, 8.55], [10.22, 5.64, 1.8], [0.45, 3.73, 5.98], [2.98, 0.27, 6.58]], "Y": [[8.06, 8.27, 1.94], [8.16, 4.13, 4.64], [8.79, 4.88, 7.95], [5.86, 2.45, 6.71], [0.85, 2.06, 9.75], [4.82, 0.63, 4.08], [2.63, 8.07, 4.5]]}}, "density": {"method": "The volume that VASP's r²SCAN+rVV10 gave after the learned potential's quench.", "known_error": "It was 4% from the measured density (root mean square) in 45 oxide glasses and dense films.", "g_per_cm3": 3.21}, "thermal_conductivity": {"method": "Calculated by the harmonic theory of Allen and Feldman, in r²SCAN+rVV10 without spin, by our plane-wave PAW DFT code. That relaxed the cell's atoms again at its volume, to 0.003 eV/Å, and found its force constants by perturbation theory, at 500 eV and Γ. They were interpolated to 4×4×4 wavevectors, with the long-ranged forces of the Born charges. A mode's diffusivity sums its couplings to the others by the heat flux, and we gave that sum's delta function a Gaussian's standard deviation of 1.4 meV, which is four spacings of the lower half of the modes. The modes have Bose–Einstein statistics, and the structure is frozen at every temperature. Anharmonicity, the long free paths of sound waves, any electrons' heat and a film's interfaces are left out.", "known_error": "It usually reads low, and it failed its check on films. For about 55 bulk oxide glasses at room temperature, it gave a median 0.8 of the measured value, and 0.65 to 1.1 for eight in ten. About a quarter of those were measured as diffusivities, which we multiplied by our own heat capacities. For 19 oxide and nitride films the median was 0.8 too, but that range was 0.5 to 1.6, and it predicted the changes between one laboratory's films no better than assuming none. In–Zn and In–Ga–Zn oxides read 0.45 to 0.75, and no oxide of Hf or Zr could be checked. Other temperatures are nearly unchecked, and the cold values can be much lower still, as Si₃N₄'s was at 100 K.", "cautions": ["Some of these results are doubtful; see the notes after them."], "at_300_k_w_per_m_k": 0.929, "along_x_y_and_z_at_300_k_w_per_m_k": [0.882, 0.963, 0.943], "by_temperature_w_per_m_k": {"100 K": 0.455, "150 K": 0.635, "200 K": 0.765, "250 K": 0.859, "300 K": 0.929, "400 K": 1.02, "500 K": 1.08, "600 K": 1.12}, "notes_on_the_results": {"cautions": ["In this cell, some interpolated modes away from Γ are imaginary, and are left out."]}}, "dielectric_response": {"method": "Perturbation theory in r²SCAN+rVV10 by our DFT code, on a shifted 2×2×2 mesh, with the ions' part from the harmonic modes at Γ. One soft mode can dominate that part in a cell.", "known_error": "These weren't themselves checked against measurements. In 356 oxide cells both constants were a median 2% above those of a method in VASP, whose static constant erred by about 25% against measured oxides. That one was 1.6 to 1.8 times too high for five of nine films with much La or Zr, and only 0.4 to 0.6 of the four highest measured constants, those of Nb₂O₅, SrTa₂O₆, LaLuO₃ and a bismuth borate.", "electronic_dielectric_constant": 2.73, "static_dielectric_constant": 10.3, "mean_born_charges_e": {"Al": 2.72, "O": -1.8, "Si": 3.24, "Y": 3.63}}, "run_times": ["r²SCAN+rVV10 relaxation, perturbation theory with a field and Allen–Feldman sums in our DFT code (102 atoms): 411 s on 16 vCPUs (AMD EPYC)."]}